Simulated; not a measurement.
{"title": "Dissociative adsorption, on bare Pt(111): Mo(CO)₆ dissociates at its bond to CO", "sort": "dissociative adsorption", "process": "Steps of this sort occur in chemical vapour and atomic layer deposition. These molecules and this surface are one of many combinations that were calculated for comparison, and need not be a working process.", "equation": "Mo(CO)₆ → Mo(CO)₅* + CO*", "notation": "A star marks what is bound to the surface. CO is carbonyl.", "surface": "bare Pt(111)", "molecules": ["Mo(CO)₆, hexacarbonylmolybdenum"], "series": [{"series": "on several surfaces: Mo(CO)₆ dissociates at its bond to CO", "what_changes": "the surface", "here": "bare Pt(111)"}, {"series": "on bare Pt(111): M(CO)₆ dissociates at its bond to CO", "what_changes": "the central atom M", "here": "Mo"}, {"series": "on bare Pt(111): MoL₆ dissociates at its bond to L", "what_changes": "the ligand L", "here": "CO"}], "method": {"slab": "The slab was cut from the bulk crystal, with 4 atomic layers. The lowest 2 are held at the bulk's places. The cell has r²SCAN+rVV10's own lattice constants. For this record DFT relaxed all but the 32 held atoms of the slab's 64 (Pt₆₄), in a periodic cell of 11.10 by 11.10 Å at 120° (1.07 nm²) that is 25 Å high.", "dft": "Plane-wave PAW DFT in our DFT code, with a cutoff of 570 eV (around which the plane waves fade out), a 3×3 mesh of k-points centred on Γ, Gaussian smearing of 0.2 eV and a dipole correction. Each gas is one molecule in a box, at the same cutoff. Structures were converged on r²SCAN+rVV10's own forces, to 0.03 eV/Å unless a doubt says otherwise, by our optimiser, in which a learned potential only chooses the next point. Each energy is then a single point with a search for lower electronic states, magnetic ones included. The values in rev-vdW-DF2 and RPBE are such single points on r²SCAN+rVV10's structures, and not those methods' own minima or saddles. RPBE has no dispersion term, so can put a state that dispersion binds, as it does a large adsorbed molecule, far too high.", "search": "Paths were searched with the potential PET-MAD (PET-MAD-S 1.6, learned from r²SCAN without spin), with D3(BJ) added. From 6 choices of reacting atoms it relaxed 196 poses with the bonds half made, tried to climb from 32 of them to saddles, and drove the bonds from 20 other starts, and found 50 paths, repeats included. The choices were of these sorts: over one Pt atom; with the molecule's Mo brought to a Pt atom bonded to nine Pt, and its C to a Pt atom bonded to nine Pt; with only the ligand brought to a Pt atom bonded to nine Pt. A second learned potential made 163 further searches for saddles and relaxed 200 poses of the adsorbed gas. 4 of the lowest paths were then tried in DFT. The record gives one that runs downhill from the gas if there is one, and otherwise the lowest, preferring those without side reactions. Each saddle has a negative curvature in DFT, and was followed down on both sides. A lower path, or another reaction altogether, may exist. Any barrier between the gas and the path's start wasn't searched for in DFT.", "zero_point_terms": "They are harmonic, from the vibrations of 14 atoms at and around the reacting bonds, with all the others held. Each is for r²SCAN+rVV10's own states, and needn't suit a method whose value is between others.", "warnings": "The optimiser's points go through the program's interface for dynamics, which can warn of a trajectory's energy whenever the search jumps to an unrelated structure. A real change of electronic state at a given structure shows against its single point, and is then listed as a doubt."}, "known_errors": ["This sort of step missed our check against measurements. Against 10 barriers from the gas to the dissociation of H₂, CH₄ and NH₃ on elemental metals, derived from experiments, r²SCAN+rVV10 was off by 0.34 eV on average (55% of their mean size), and too low in 9. Of 24 differences over 0.3 eV between those cases, r²SCAN+rVV10 had the right sign in 24, and was off by 0.26 eV (35%) on average. Most of the references are for a rigid face, where ours relaxes. That of H₂ on Ru is on the way in from the gas, where ours is a later saddle. No precursor was checked.", "In 97 random steps of this kind, searched with one potential, a second search with twice the tries found a path more than 0.1 eV lower, or one with no barrier, in 16, where barriers averaged 0.9 eV. Three slower ones hadn't ended, and neither search can find a mechanism that wasn't among its routes.", "On our structures, mostly of non-metals, VASP's single points repeated 133 of r²SCAN+rVV10's barriers to 0.008 eV on average (1% of their mean size), and 159 reaction energies to 0.012 eV (1%). A finer k-mesh moved such values by under 0.01 eV on average (under 1%), and by 0.17 eV at most.", "Energies are electronic ones, extrapolated to no smearing, with no zero-point, thermal or entropy terms and no spin–orbit coupling. They hold for this slab and coverage, and the slab's size wasn't varied for this case."], "doubts": ["Some of these results are doubtful; see the notes after them."], "reacting_bonds": {"site_and_mechanism": "over one Pt atom", "bonds_to_break": ["Mo65–C68"], "pairs_that_the_search_drew_together": ["Mo65–Pt60", "C68–Pt60"]}, "outcome": "One saddle was found on the path.", "values": [{"quantity": "barrier", "definition": "The energy of the saddle less that of the adsorbed complex. The path itself starts 0.04 eV above the latter, and no barrier between those two was calculated.", "eV": {"r²SCAN+rVV10": 0.06, "rev-vdW-DF2": 0.09, "RPBE": 0.08}, "agreement": "The slab's 2 methods with dispersion span 0.03 eV.", "zero_point_term_to_add_eV": {"r²SCAN+rVV10": -0.01}}, {"quantity": "saddle's energy from the gas", "definition": "The energy of the saddle less that of the reactants apart. It's negative where the saddle lies below the gas's level.", "eV": {"r²SCAN+rVV10": -2.89, "rev-vdW-DF2": -2.16, "RPBE": -0.13}, "agreement": "The slab's 2 methods with dispersion agree on the sign, and span 0.73 eV, or 25% of r²SCAN+rVV10's value. RPBE, without dispersion, has the same sign as r²SCAN+rVV10.", "zero_point_term_to_add_eV": {"r²SCAN+rVV10": 0.0}}, {"quantity": "reverse barrier", "definition": "The energy of the saddle less that of the path's end.", "eV": {"r²SCAN+rVV10": 0.93, "rev-vdW-DF2": 0.97, "RPBE": 0.85}, "agreement": "The slab's 2 methods with dispersion span 0.04 eV, or 4% of r²SCAN+rVV10's value.", "zero_point_term_to_add_eV": {"r²SCAN+rVV10": 0.02}}, {"quantity": "adsorption energy", "definition": "The energy of the adsorbed complex less that of the reactants apart. It's negative where the gas binds, before it reacts. Only places near the reacting sites were searched.", "eV": {"r²SCAN+rVV10": -2.95, "rev-vdW-DF2": -2.25, "RPBE": -0.21}, "agreement": "The slab's 2 methods with dispersion agree on the sign, and span 0.70 eV, or 24% of r²SCAN+rVV10's value. RPBE, without dispersion, has the same sign as r²SCAN+rVV10.", "zero_point_term_to_add_eV": {"r²SCAN+rVV10": 0.01}}, {"quantity": "reaction energy", "definition": "The energy of the path's end less that of the reactants apart. It's negative where the step releases energy. The product is the minimum in which this path ends, and may not be the lowest.", "eV": {"r²SCAN+rVV10": -3.82, "rev-vdW-DF2": -3.13, "RPBE": -0.98}, "agreement": "The slab's 2 methods with dispersion agree on the sign, and span 0.69 eV, or 18% of r²SCAN+rVV10's value. RPBE, without dispersion, has the same sign as r²SCAN+rVV10.", "zero_point_term_to_add_eV": {"r²SCAN+rVV10": -0.02}}, {"quantity": "reaction energy to the lowest product found", "definition": "The same equation's energy, to the lowest product of a separate search over sites and conformers, which a learned potential proposed and DFT relaxed. No path to that product was calculated. This case's series take this value. Its route or site, before it relaxed: with only the ligand brought to a Pt atom bonded to nine Pt. In it C68 is bonded to O69, Pt64, Pt60 and Pt59.", "eV": {"r²SCAN+rVV10": -4.06, "rev-vdW-DF2": -3.34, "RPBE": -1.11}, "agreement": "The slab's 2 methods with dispersion agree on the sign, and span 0.72 eV, or 18% of r²SCAN+rVV10's value. RPBE, without dispersion, has the same sign as r²SCAN+rVV10."}], "rate_constants": {"about": "log₁₀ of rates in s⁻¹ over one saddle at one site, by harmonic transition-state theory. Each takes its method's energies, and r²SCAN+rVV10's quantum vibrations of the atoms that the zero-point terms cover, with those under 50 cm⁻¹ raised to that. The spread is that of the methods with dispersion. It isn't the whole error, since tunnelling, other paths, anharmonic motion and the other atoms' entropy are left out. None is given where a barrier is too low for the theory, or from a molecule that the method binds by under 3kT. They haven't been checked against measurements, and aren't rates of growth or etching.", "tables": [{"of": "From the adsorbed complex over the saddle. The molecule can desorb instead, so this doesn't rank gases by how readily they react.", "rates": [{"celsius": 100, "log10_per_second": {"r²SCAN+rVV10": 11.9, "rev-vdW-DF2": 11.5, "RPBE": 11.7}, "spread_in_decades": 0.4}, {"celsius": 200, "log10_per_second": {"r²SCAN+rVV10": null, "rev-vdW-DF2": 11.8, "RPBE": 12.0}}, {"celsius": 300, "log10_per_second": {"r²SCAN+rVV10": null, "rev-vdW-DF2": 12.0, "RPBE": 12.1}}, {"celsius": 400, "log10_per_second": {"r²SCAN+rVV10": null, "rev-vdW-DF2": 12.1, "RPBE": 12.2}}]}, {"of": "Backwards from the path's end over the saddle.", "rates": [{"celsius": 100, "log10_per_second": {"r²SCAN+rVV10": -0.2, "rev-vdW-DF2": -0.7, "RPBE": 0.9}, "spread_in_decades": 0.5}, {"celsius": 200, "log10_per_second": {"r²SCAN+rVV10": 2.5, "rev-vdW-DF2": 2.1, "RPBE": 3.4}, "spread_in_decades": 0.4}, {"celsius": 300, "log10_per_second": {"r²SCAN+rVV10": 4.3, "rev-vdW-DF2": 3.9, "RPBE": 5.0}, "spread_in_decades": 0.4}, {"celsius": 400, "log10_per_second": {"r²SCAN+rVV10": 5.5, "rev-vdW-DF2": 5.2, "RPBE": 6.1}, "spread_in_decades": 0.3}]}]}, "notes": ["In the potential, 1 of the 50 paths that were found reached the product with no saddle."], "states": {"about": "All of these are r²SCAN+rVV10's, unless a key names another method. An atom's number is its place in the cell, and a bonded neighbour is any atom within about 1.3 times the sum of the covalent radii, which at a saddle can be a mere contact. Energies count from the surface before the step, with any arriving gas far away. An imaginary wavenumber is from DFT's curvature along a direction that the optimiser's model gave, so its size is a lower limit. Stiff vibrations are the harmonic ones above 1300 cm⁻¹, of the atoms around the reacting bonds alone. Where a molecule has no bound empty level, its LUMO is a state of its box. A d band's centre is taken from 10 eV below the Fermi level to 5 eV above. The dipole is the whole cell's, and is positive where its positive end is on top.", "in_order": [{"state": "the surface before the step", "is": "a minimum", "bonded_neighbours_Å": {"Pt60": "9 Pt at 2.77 to 2.79"}, "bader_charges_e": {"Pt60": -0.05}, "work_function_eV": 5.82, "d_band_centres_from_the_fermi_level_eV": {"Pt60": -2.43}, "dipole_e_Å": 0.0}, {"state": "the arriving gas", "is": "a molecule of MoC₆O₆", "lengths_Å": {"Mo65–C68": 2.05}, "stiff_vibrations_per_cm": [2042, 2042, 2043, 2068, 2068, 2165], "bonded_neighbours_Å": {"Mo65": "C74 2.05, C66 2.05, C72 2.05, C70 2.05, C68 2.05, C76 2.05", "C68": "O69 1.14, Mo65 2.05"}, "bader_charges_e": {"Mo65": 1.45, "C68": 0.93}, "homo_lumo_gap_eV": {"r²SCAN+rVV10": 3.91}}, {"state": "the adsorbed complex", "is": "a minimum off the path, the lowest that was found with the gas whole, which may lie at another site", "energy_eV": -2.95, "lengths_Å": {"Mo65–C68": 2.29, "C66–Pt55": 1.94, "C72–Pt56": 1.94}, "stiff_vibrations_per_cm": [1878, 1882, 1884, 2053, 2054, 2110], "bonded_neighbours_Å": {"Pt55": "C66 1.94, 9 Pt at 2.76 to 2.95, Mo65 2.87", "Pt56": "C72 1.94, 9 Pt at 2.76 to 2.95, Mo65 2.86", "Mo65": "C76 2.00, C70 2.01, C74 2.01, C68 2.29, C72 2.29, C66 2.30, Pt60 2.86, Pt56 2.86, Pt55 2.87", "C66": "O67 1.17, Pt55 1.94, Mo65 2.30", "C68": "O69 1.17, Pt60 1.95, Mo65 2.29", "C72": "O73 1.17, Pt56 1.94, Mo65 2.29"}, "bader_charges_e": {"Pt55": -0.01, "Pt56": -0.02, "Mo65": 1.4, "C66": 0.91, "C68": 0.91, "C72": 0.91, "sum over the atoms from the gas": 0.1}, "work_function_eV": 5.68, "dipole_e_Å": 0.08, "other_bonds_since_the_reactants": "Pt55–Mo65, Pt55–C66, Pt56–Mo65 and Pt56–C72 formed"}, {"state": "the path's start", "is": "a minimum", "energy_eV": -2.91, "lengths_Å": {"Mo65–C68": 2.31, "Mo65–Pt60": 2.86, "C68–Pt60": 1.94}, "other_bonds_since_the_reactants": "Pt61–Mo65, Pt61–C70, Pt64–Mo65 and Pt64–C66 formed"}, {"state": "the saddle", "is": "a saddle", "energy_eV": -2.89, "lengths_Å": {"Mo65–C68": 2.65, "Mo65–Pt60": 2.91, "C68–Pt60": 1.88}, "imaginary_wavenumber_per_cm": 115, "stiff_vibrations_per_cm": [1870, 1873, 1986, 2038, 2052, 2106], "bonded_neighbours_Å": {"Pt60": "C68 1.88, 9 Pt at 2.81 to 2.94, Mo65 2.91", "Mo65": "C74 1.97, C76 2.01, C72 2.01, C70 2.24, C66 2.24, C68 2.65, Pt61 2.81, Pt64 2.81, Pt60 2.91", "C68": "O69 1.15, Pt60 1.88, Mo65 2.65"}, "bader_charges_e": {"Pt60": 0.01, "Mo65": 1.39, "C68": 1.01, "sum over the atoms from the gas": 0.12}, "work_function_eV": 5.73, "dipole_e_Å": 0.05, "other_bonds_since_the_reactants": "Pt61–Mo65, Pt61–C70, Pt64–Mo65 and Pt64–C66 formed"}, {"state": "the path's end", "is": "a minimum", "energy_eV": -3.82, "lengths_Å": {"Mo65–C68": 4.54, "Mo65–Pt60": 2.63, "C68–Pt60": 3.48}, "stiff_vibrations_per_cm": [1787, 1880, 1881, 2053, 2068, 2106], "bonded_neighbours_Å": {"Pt60": "Mo65 2.63, 9 Pt at 2.73 to 2.89", "Mo65": "C74 2.02, C76 2.05, C72 2.05, C70 2.17, C66 2.17, Pt60 2.63, Pt61 2.78, Pt64 2.78", "C68": "O69 1.18, Pt51 2.08, Pt56 2.10, Pt55 2.10"}, "bader_charges_e": {"Pt60": -0.22, "Mo65": 1.44, "C68": 0.9, "sum over the atoms from the gas": 0.12}, "work_function_eV": 5.81, "dipole_e_Å": 0.0, "other_bonds_since_the_reactants": "Pt51–C68, Pt55–C68, Pt56–C68, Pt61–Mo65, Pt61–C70, Pt64–Mo65 and Pt64–C66 formed"}]}, "structures": {"about": "Positions in Å of the reacting groups and the atoms that hold them, with the vacuum along +z. The slab is periodic in its plane, so two bonded atoms may be printed a cell apart. The minima and saddles are r²SCAN+rVV10's.", "the path's start": "Pt51 8.33 11.22 12.76; Pt55 5.54 1.55 12.75; Pt56 4.11 4.02 12.75; Pt60 6.87 3.96 13.02; Pt61 8.33 6.50 13.02; Pt64 9.79 3.96 13.02; Mo65 8.33 4.81 15.32; C66 10.28 3.68 14.88; O67 11.12 3.19 15.53; C68 6.37 3.68 14.87; O69 5.54 3.20 15.53; C70 8.33 7.07 14.88; O71 8.32 8.03 15.53; C72 8.33 3.25 16.57; O73 8.33 2.38 17.32; C74 9.69 5.60 16.56; O75 10.45 6.03 17.30; C76 6.98 5.59 16.57; O77 6.23 6.02 17.32", "the saddle": "Pt51 8.35 11.23 12.76; Pt55 5.56 1.56 12.75; Pt56 4.13 4.03 12.75; Pt60 6.92 4.00 13.04; Pt61 8.35 6.53 13.02; Pt64 9.83 3.97 13.02; Mo65 8.49 4.91 15.31; C66 10.34 3.70 14.91; O67 11.18 3.18 15.51; C68 6.25 3.61 14.75; O69 5.57 3.22 15.60; C70 8.39 7.10 14.91; O71 8.37 8.10 15.51; C72 8.40 3.36 16.59; O73 8.35 2.51 17.36; C74 9.86 5.69 16.50; O75 10.66 6.15 17.18; C76 7.10 5.61 16.58; O77 6.34 6.00 17.34", "the path's end": "Pt51 8.34 11.23 12.90; Pt55 5.60 1.60 12.89; Pt56 4.18 4.05 12.89; Pt60 6.93 4.00 12.76; Pt61 8.37 6.49 12.98; Pt64 9.81 4.01 12.98; Mo65 8.06 4.66 15.04; C66 10.10 3.94 15.00; O67 11.03 3.60 15.62; C68 4.19 2.42 14.21; O69 4.22 2.44 15.39; C70 8.46 6.78 15.00; O71 8.64 7.75 15.62; C72 7.61 2.81 15.81; O73 7.35 1.83 16.32; C74 8.79 5.08 16.88; O75 9.25 5.34 17.89; C76 6.24 5.19 15.81; O77 5.25 5.46 16.32"}, "notes_on_the_results": {"doubts": ["The program warned of the electronic state or energy of the lowest product (unconfirmed nonmagnetic state).", "The program warned of the electronic state or energy of the surface before the step (unconfirmed nonmagnetic state).", "The program warned of the electronic state or energy of the path's start (unconfirmed nonmagnetic state).", "The program warned of the electronic state or energy of the saddle (unconfirmed nonmagnetic state).", "The program warned of the electronic state or energy of the path's end (unconfirmed nonmagnetic state).", "The program warned of the electronic state or energy of the adsorbed complex (unconfirmed nonmagnetic state)."]}, "run_times": ["search for the step's paths with the learned potential PET-MAD and D3(BJ) (77 atoms): 2,253 s on 16 vCPUs (AMD EPYC).", "first guesses at the step's saddles with the learned potential PET-MAD and D3(BJ) (77 atoms): 278 s on 16 vCPUs (Intel Xeon).", "searches for saddles and their ends with a learned potential, and not DFT, 3 runs (77 atoms): 10 to 171 s each on one shared H100.", "turning groups about their bonds, with no energies: 1 s on 4 vCPUs (AMD EPYC).", "relaxations with a learned potential, and not DFT, 2 runs (77 atoms): 20 to 58 s each on one shared H100.", "checks of the proposed structures with the learned potential PET-MAD and D3(BJ), 2 runs (77 atoms): 15 to 65 s each on 8 vCPUs (AMD EPYC).", "r²SCAN+rVV10 relaxation in our DFT code, with the learned potential PET-MAD choosing the steps, 7 runs (64 to 77 atoms): 84 to 1,728 s each on 16 vCPUs (AMD EPYC, Intel Xeon).", "r²SCAN+rVV10 single point in our DFT code, with a search for lower electronic states, 10 runs (64 to 77 atoms): 1,506 to 5,077 s each on 16 vCPUs (AMD EPYC, AMD EPYC 9755, Intel Xeon).", "r²SCAN+rVV10 relaxation of a molecule in our DFT code, with the learned potential PET-MAD choosing the steps (13 atoms): 85 s on 8 vCPUs (AMD EPYC).", "r²SCAN+rVV10 single point of a molecule in our DFT code, with a search for lower electronic states (13 atoms): 46 s on 8 vCPUs (AMD EPYC).", "r²SCAN+rVV10 search for saddles and their ends in our DFT code, with the learned potential PET-MAD choosing the steps (77 atoms): 9,000 s on 16 vCPUs (Intel Xeon).", "search for the lowest product with the learned potential PET-MAD and D3(BJ) (77 atoms): 229 s on 16 vCPUs (AMD EPYC).", "rev-vdW-DF2 single point in our DFT code, with a search for lower electronic states, 2 runs (64 to 77 atoms): 333 to 894 s each on 16 vCPUs (AMD EPYC, Intel Xeon).", "RPBE single point in our DFT code, with a search for lower electronic states, 2 runs (64 to 77 atoms): 292 to 614 s each on 16 vCPUs (AMD EPYC).", "rev-vdW-DF2 single point of a molecule in our DFT code, with a search for lower electronic states (13 atoms): 69 s on 8 vCPUs (AMD EPYC 9755).", "RPBE single point of a molecule in our DFT code, with a search for lower electronic states (13 atoms): 29 s on 8 vCPUs (AMD EPYC 9755).", "rev-vdW-DF2 single points on 3 structures in our DFT code, with a search for lower electronic states (77 atoms): 2,138 s on 16 vCPUs (Intel Xeon).", "RPBE single points on 3 structures in our DFT code, with a search for lower electronic states (77 atoms): 3,513 s on 16 vCPUs (Intel Xeon).", "r²SCAN+rVV10 force constants by finite differences in our DFT code, 4 runs (64 to 77 atoms): 145 to 8,873 s each on 16 vCPUs (AMD EPYC, Intel Xeon).", "r²SCAN+rVV10 force constants by finite differences in our DFT code (13 atoms): 1,022 s on 8 vCPUs (AMD EPYC 9755)."]}